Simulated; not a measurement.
{"formula": "CsCuCoBr5", "space_group": "P-1", "property": "magnetic ground state among collinear orders", "method": {"name": "r²SCAN+U+rVV10 (U = 2.3 eV on Co)", "program": "dft", "known_error": "On oxides and halides with a U in our tests, it told rightly whether a magnet has a net moment or is an antiferromagnet in 158 of 184, missed measured ordered moments by 0.3 μB on average, and gave an order to 10 of 11 that really have none. Its competing phases and elements may have used any of our builds. Put on one zero, their energies agreed within 0.13 meV per atom in nine of ten, but about one magnetic run in fifty ended in another state."}, "notes": ["The moments are spins alone, and a site's is that within a sphere whose radius is about 0.4 of its atom's shortest bond.", "A label such as Cu2 counts that element's sites, in the structure's order.", "r²SCAN binds monovalent Cu in halides too weakly against divalent Cu and the metal, by 0.3 to 0.5 eV for each Cu atom in our tests against measurement. So it makes the real CuCl, CuBr and CuI unstable, and halides with less Cu too stable.", "With a U, an order of the d orbitals can distort a crystal far more than it really does."], "caution": "Some of these results are doubtful; see the notes after them.", "structure": {"cell": {"a": 7.284, "b": 7.465, "c": 9.776, "alpha": 98.21, "beta": 109.15, "gamma": 105.08}, "sites": [["Cs", "2i", 0.2957, 0.6123, 0.3396], ["Cu", "1a", 0, 0, 0], ["Cu", "1b", 0, 0, 0.5], ["Co", "2i", 0.345, 0.74, 0.8185], ["Br", "2i", 0.162, 0.072, 0.3279], ["Br", "2i", 0.1615, 0.7494, 0.9855], ["Br", "2i", 0.2058, 0.4295, 0.6519], ["Br", "2i", 0.3133, 0.2522, 0.0267], ["Br", "2i", 0.328, 0.9648, 0.6646]], "relaxed_in": "r²SCAN+U+rVV10 (U = 2.3 eV on Co)", "starting_structure": "a calculated one from the Alexandria database"}, "values": {"magnetic_order": "ferrimagnetic", "kind_of_order_is_decided_in_this_method": false, "net_moment_μB_per_formula_unit": 2.0, "magnetisation_T": 0.099, "site_moments_μB": {"Cu2": -0.48, "Cu1": -0.49, "Co": 2.56, "Br1": -0.07, "Br2": -0.05, "Br5": -0.04, "Br3": 0.04, "Br4": -0.05}, "list_of_orders": [{"order": "spins opposed in all of the Co–Cu1 pairs at 4.21 Å, all at 4.28 Å, all of the Co–Cu2 pairs at 4.35 Å, none of the Cu1–Cu2 pairs at 4.89 Å and none of the Co–Cu2 pairs at 5.41 Å", "energy_meV_per_magnetic_atom": -24}, {"order": "the ground state's order (spins opposed in all of the Co–Cu1 pairs at 4.21 Å, all at 4.28 Å, all of the Co–Cu2 pairs at 4.35 Å, none of the Cu1–Cu2 pairs at 4.89 Å and all of the Co–Cu2 pairs at 5.41 Å)", "energy_meV_per_magnetic_atom": -23}, {"order": "spins opposed in all of the Co–Cu1 pairs at 4.21 Å, none at 4.28 Å, all of the Co–Cu2 pairs at 4.35 Å, none of the Cu1–Cu2 pairs at 4.89 Å and all of the Co–Cu2 pairs at 5.41 Å", "energy_meV_per_magnetic_atom": -19.0}, {"order": "parallel spins", "energy_meV_per_magnetic_atom": 0}]}, "ground_state": {"method": "r²SCAN+U+rVV10", "program": "dft", "energy_above_hull_meV_per_atom": 46}, "notes_on_the_results": {"notes": ["By their coarse meshes of k-points, the list's energies can be several meV off.", "The crystal's relaxation moved far from the starting structure.", "The crystal's relaxation began in space group C2/c with 16 atoms in the primitive cell, and didn't keep that symmetry.", "The magnetic order is undecided, since the lowest states are too close to rank with confidence. One of them has opposed spins and no net moment, and the values are for another. Spins are opposed in all of the Co–Cu1 pairs at 4.21 Å and in all at 4.28 Å. The pairs that Br bridges at over 140° are Co–Br–Cu at 5.41 Å (166°), all opposed.", "No state is clearly lower than this one, of those found from 34 collinear starts. The list's distances and energies, per Cu or Co atom, are from rougher runs with fewer k-points, on one structure close to the final one. With the two compared states relaxed and with the full k-points, this state lies 22 meV per Cu or Co atom below parallel spins. With the full k-points, and relaxed, the order that promised the most (at −24 in the rougher runs) lies 0.6 meV per Cu or Co atom below this state. The list leaves out further states, from −16.4 up.", "Parallel spins gain 86 meV per Cu or Co atom by a distortion that changes the crystal's symmetry, to which an opposed order led, and the comparison allows for that.", "The electrons with a U may settle in several states, and this is the lowest that a search found in this cell. The orbitals with a U have less symmetry than the starting structure, and the atoms were free to follow.", "The crystal has moments on Cu, which has no U, and in our tests on such compounds so narrow a gap in r²SCAN+U+rVV10 was typically a seventh of HSE06's."]}}